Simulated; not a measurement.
{"material": "amorphous SiO₂/largely crystalline HfO₂ with an oxide layer of 75% V and 25% Ge", "family": "dipole layers between amorphous silica and largely crystalline hafnia", "design": {"dopant": "Ge", "codopant": "V", "share": 75}, "added_cations_1e14_per_cm2": {"Ge": 1.81, "V": 5.44}, "method": "Learned potentials made this structure. NEP89 quenched the two films, and PET-MAD relaxed them, and then, with every mass set to 25 u, melted the middle of the stack at 5000 K, held it at 3200 K for 4.5 ps, cooled it to 1400 K in 9 ps and then to 100 K, and relaxed it. r²SCAN at 500 eV (PAW, Γ point, dipole correction) then relaxed it for up to 12 steps, towards 0.12 eV/Å. Atoms tagged 0 stayed where the potentials put them, and those tagged 2 moved as one body. The undoped stacks' and crystalline oxides' values were calculated beforehand in the DFT code, with the same PAW files. A threshold shift is the vacuum step of a blank, which is the same stack with a layer of HfO₂, less this stack's.", "check_against_measurements": "This method missed its check: for six elements, differences between mean shifts were 0.32 V off, where 0.25 was allowed and predicting no change gives 0.44. That supports a large change's direction, and not its size. The other quantities are unchecked. No measured shift was compared for Ge. No measured shift was compared for V.", "limits": "There is no silicon channel, gate metal or fixed charge, and the layer was put at the interface by hand. The potentials have no explicit long-range electrostatics. PET-MAD's energies favour large dipoles more than r²SCAN's do, so it probably exaggerates differences between layers. The slab's free faces can set its gap. The melt's height is fixed by an assumed volume for each oxide, which the added thickness mostly repeats.", "note": "This is one small glass. Its step scatters from glass to glass by 0.6 to 1.2 V, depending on the layer, so only the mean of many is a prediction. A state's shares are as the DFT code divides it among the atoms, and another division would give other shares.", "zero_of_the_shifts": "The blank only adds HfO₂ to HfO₂, which should shift nothing, yet its vacuum step lies 0.26 ± 0.05 V from that of the stack with no layer, for an unknown cause. So the zero of these shifts is unsure by about that much, and those from the blank were mostly more negative than the measured ones.", "threshold_shift_of_all_cells_V": {"mean": -0.283, "standard_error": 0.065, "cells": 126, "mean_from_the_stack_with_no_layer": -0.012}, "r2SCAN": {"vacuum_step_hafnia_less_silica_eV": -0.665, "slab_gap_eV": 1.856, "highest_filled_state_shares": {"Si": 0.0, "O": 0.95, "Hf": 0.05, "V": 0.0, "Ge": 0.0}, "lowest_empty_state_shares": {"Si": 0.0, "O": 0.25, "Hf": 0.03, "V": 0.72, "Ge": 0.0}, "threshold_shift_V": -0.708, "largest_force_left_eV_per_angstrom": 0.102, "dopants": {"Ge": {"effective_coordination_number": 4.86, "oxygen_bond_angstrom": 1.817, "share_of_its_oxygens_on_Si": 0.3, "share_of_its_oxygens_on_Hf": 0.5}, "V": {"effective_coordination_number": 3.94, "oxygen_bond_angstrom": 1.738, "share_of_its_oxygens_on_Si": 0.08, "share_of_its_oxygens_on_Hf": 0.72}}, "Si_O_Si_bridges": 44, "oxygens_on_one_Si": 8, "O_O_bonds": 0}, "structure_from_the_learned_potentials": {"cell_angstrom": [10.5, 10.5, 30.0], "elements": "Si Si Si O Si O Si O O O O Si Si Si Si O O Si O Si Si O O Si O Si O O Si O O Si O Si O Si Si O Si Si Si O O O O O O O O Si O O O O Si O O O O O O O O O O O O O O O O O O Hf Hf O O O O O O O O O Hf O O O O O O O O Hf O O O Hf O Hf O O Hf O Hf Hf Hf O O O Hf O O Hf Hf O O Hf O O Hf Hf O O O Hf Hf O O Hf Hf O Hf O O O O Hf Hf O O Hf O O O O O O V O V O V O O V O O O O O V O O Ge O O O V Ge O", "tags": "101111000111011101011101101001101000010001110000010101001001000001010111211112112111222122212111221211221122222222112222112121111211212112121221111111111111111111111111111", "positions_angstrom": [[3.0, 6.973, 11.32], [4.583, 10.281, 6.289], [5.651, 5.95, 11.254], [8.871, 0.938, 9.994], [0.779, 8.941, 15.632], [8.25, 4.119, 10.236], [7.96, 3.932, 8.674], [3.571, 0.845, 5.531], [2.392, 4.998, 7.793], [0.652, 4.671, 13.738], [5.84, 6.728, 9.852], [8.473, 6.825, 12.076], [2.43, 1.911, 6.048], [2.824, 1.75, 12.264], [5.313, 2.708, 10.648], [2.808, 0.32, 9.673], [4.439, 0.126, 7.892], [1.323, 4.556, 12.287], [9.932, 1.533, 7.547], [9.229, 4.039, 11.511], [8.154, 1.352, 11.413], [4.39, 6.584, 12.042], [4.771, 2.489, 9.069], [1.924, 9.885, 10.662], [5.48, 4.301, 11.052], [3.667, 1.329, 8.693], [3.192, 6.411, 9.816], [2.744, 3.464, 5.619], [8.448, 7.494, 6.845], [8.912, 7.885, 13.227], [1.771, 0.543, 11.851], [3.612, 7.319, 6.576], [1.884, 6.057, 12.037], [7.721, 10.218, 6.107], [0.664, 5.128, 5.927], [2.115, 6.365, 8.624], [6.062, 6.389, 8.314], [8.913, 2.584, 12.168], [2.249, 4.91, 6.168], [8.604, 1.15, 8.401], [9.87, 1.815, 5.943], [2.312, 3.282, 12.206], [0.553, 9.194, 9.987], [9.1, 7.421, 10.693], [9.361, 3.34, 5.606], [0.924, 1.578, 5.478], [7.606, 2.42, 8.216], [9.434, 7.773, 8.123], [8.337, 8.736, 5.805], [10.194, 7.817, 9.553], [4.711, 6.505, 7.454], [4.203, 1.842, 11.44], [7.852, 10.403, 7.72], [8.268, 0.085, 12.436], [9.651, 4.77, 6.349], [9.295, 4.494, 7.922], [0.712, 6.569, 9.383], [6.132, 10.405, 5.762], [3.072, 6.178, 5.519], [8.986, 5.337, 12.433], [4.128, 8.732, 5.989], [7.008, 7.414, 7.539], [8.808, 6.131, 6.015], [6.715, 4.896, 8.304], [2.352, 7.602, 7.585], [6.966, 5.078, 20.921], [8.712, 0.802, 5.364], [2.682, 8.572, 11.302], [2.51, 1.845, 7.675], [6.666, 1.871, 11.005], [6.887, 6.554, 12.099], [0.276, 4.148, 11.106], [8.596, 1.625, 24.563], [3.32, 10.379, 17.179], [8.049, 10.471, 20.557], [4.521, 6.552, 19.16], [1.686, 10.319, 18.721], [8.566, 3.376, 22.608], [6.841, 6.597, 19.003], [3.355, 1.82, 16.449], [0.912, 8.611, 24.636], [2.124, 4.978, 20.38], [1.436, 6.793, 19.0], [9.169, 2.53, 18.579], [4.72, 5.113, 23.093], [8.6, 8.618, 24.572], [8.563, 10.365, 22.616], [1.905, 8.646, 20.602], [5.84, 3.367, 22.796], [3.35, 1.618, 24.575], [8.569, 6.876, 22.607], [4.521, 1.608, 21.014], [0.596, 6.87, 22.807], [0.412, 1.425, 19.274], [10.05, 9.93, 14.776], [9.586, 5.144, 20.955], [3.352, 8.609, 24.563], [7.31, 6.867, 24.189], [1.772, 5.147, 16.984], [9.976, 5.122, 23.094], [1.92, 1.459, 20.721], [4.469, 8.572, 20.995], [7.305, 3.371, 24.189], [3.317, 6.847, 22.615], [8.408, 6.873, 20.529], [3.163, 10.266, 20.37], [9.976, 8.616, 23.106], [3.311, 10.37, 22.618], [3.312, 3.358, 22.609], [3.35, 5.104, 24.569], [9.977, 1.619, 23.101], [0.909, 1.62, 24.631], [0.907, 5.119, 24.627], [7.308, 10.369, 24.197], [5.711, 8.395, 19.308], [9.78, 8.394, 20.96], [0.588, 3.369, 22.81], [2.061, 10.365, 24.206], [6.161, 8.614, 24.62], [0.59, 10.366, 22.823], [8.49, 3.485, 20.437], [2.96, 6.878, 20.484], [6.155, 5.118, 24.618], [9.526, 10.306, 19.224], [8.597, 5.126, 24.56], [0.803, 5.799, 15.316], [3.061, 3.144, 20.425], [10.053, 4.921, 18.294], [6.887, 9.063, 17.619], [2.06, 6.861, 24.2], [0.318, 8.576, 19.12], [4.95, 3.53, 19.283], [4.72, 1.618, 23.099], [7.243, 9.539, 14.839], [6.158, 1.624, 24.622], [9.678, 1.757, 20.95], [7.229, 8.565, 20.702], [4.728, 8.613, 23.096], [8.202, 5.955, 17.363], [5.835, 10.368, 22.812], [6.186, 10.44, 19.591], [2.06, 3.365, 24.198], [5.842, 6.863, 22.798], [1.54, 3.177, 18.903], [7.117, 1.949, 20.45], [0.2, 8.61, 17.063], [0.36, 1.214, 17.167], [6.448, 1.975, 17.729], [1.16, 5.002, 18.575], [3.266, 1.452, 13.792], [2.652, 2.474, 15.079], [1.932, 10.053, 15.732], [6.358, 8.644, 16.114], [7.723, 4.133, 16.308], [1.194, 7.652, 14.775], [10.266, 1.191, 15.673], [3.91, 9.109, 18.634], [0.811, 2.298, 14.884], [6.749, 6.97, 16.171], [3.936, 1.145, 18.783], [8.719, 1.767, 15.936], [7.85, 2.856, 17.389], [9.205, 7.246, 18.701], [7.464, 4.248, 18.69], [5.587, 1.651, 19.431], [4.476, 5.141, 21.045], [4.733, 9.217, 16.099], [9.534, 6.114, 15.916], [5.681, 5.153, 19.74], [8.576, 9.492, 13.758], [3.059, 4.019, 14.927]]}, "structure_after_r2SCAN": {"cell_angstrom": [10.5, 10.5, 30.0], "elements": "Si Si Si O Si O Si O O O O Si Si Si Si O O Si O Si Si O O Si O Si O O Si O O Si O Si O Si Si O Si Si Si O O O O O O O O Si O O O O Si O O O O O O O O O O O O O O O O O O Hf Hf O O O O O O O O O Hf O O O O O O O O Hf O O O Hf O Hf O O Hf O Hf Hf Hf O O O Hf O O Hf Hf O O Hf O O Hf Hf O O O Hf Hf O O Hf Hf O Hf O O O O Hf Hf O O Hf O O O O O O V O V O V O O V O O O O O V O O Ge O O O V Ge O", "tags": "101111000111011101011101101001101000010001110000010101001001000001010111211112112111222122212111221211221122222222112222112121111211212112121221111111111111111111111111111", "positions_angstrom": [[2.953, 6.976, 11.337], [4.583, 10.281, 6.289], [5.6, 5.952, 11.247], [8.824, 0.936, 10.01], [0.471, 8.85, 15.747], [8.239, 4.125, 10.237], [7.96, 3.932, 8.674], [3.571, 0.845, 5.531], [2.392, 4.998, 7.793], [0.605, 4.633, 13.78], [5.807, 6.732, 9.844], [8.426, 6.833, 12.078], [2.43, 1.911, 6.048], [2.749, 1.761, 12.273], [5.264, 2.712, 10.667], [2.818, 0.304, 9.665], [4.439, 0.126, 7.892], [1.284, 4.564, 12.33], [9.932, 1.533, 7.547], [9.198, 4.045, 11.527], [8.099, 1.356, 11.432], [4.354, 6.605, 12.045], [4.771, 2.489, 9.069], [1.893, 9.896, 10.642], [5.422, 4.308, 11.046], [3.667, 1.329, 8.693], [3.166, 6.402, 9.837], [2.744, 3.464, 5.619], [8.448, 7.494, 6.845], [8.77, 7.914, 13.242], [1.695, 0.576, 11.789], [3.612, 7.319, 6.576], [1.841, 6.066, 12.068], [7.721, 10.218, 6.107], [0.664, 5.128, 5.927], [2.115, 6.365, 8.624], [6.062, 6.389, 8.314], [8.873, 2.587, 12.175], [2.249, 4.91, 6.168], [8.604, 1.15, 8.401], [9.87, 1.815, 5.943], [2.288, 3.308, 12.229], [0.53, 9.2, 9.958], [9.098, 7.423, 10.71], [9.361, 3.34, 5.606], [0.924, 1.578, 5.478], [7.606, 2.42, 8.216], [9.434, 7.773, 8.123], [8.337, 8.736, 5.805], [10.185, 7.813, 9.557], [4.711, 6.505, 7.454], [4.152, 1.858, 11.475], [7.852, 10.403, 7.72], [8.132, 0.111, 12.497], [9.651, 4.77, 6.349], [9.295, 4.494, 7.922], [0.706, 6.569, 9.376], [6.132, 10.405, 5.762], [3.072, 6.178, 5.519], [8.956, 5.352, 12.447], [4.128, 8.732, 5.989], [7.008, 7.414, 7.539], [8.808, 6.131, 6.015], [6.715, 4.896, 8.304], [2.352, 7.602, 7.585], [6.557, 4.899, 21.088], [8.712, 0.802, 5.364], [2.633, 8.577, 11.296], [2.51, 1.845, 7.675], [6.619, 1.886, 11.02], [6.849, 6.535, 12.077], [0.246, 4.158, 11.135], [8.169, 1.381, 24.704], [3.039, 10.224, 17.306], [7.684, 10.264, 20.689], [4.162, 6.333, 19.316], [1.343, 10.119, 18.845], [8.139, 3.132, 22.75], [6.482, 6.383, 19.104], [3.269, 1.608, 16.5], [0.484, 8.367, 24.778], [1.711, 4.748, 20.468], [1.108, 6.578, 19.089], [8.822, 2.331, 18.727], [4.293, 4.87, 23.234], [8.172, 8.374, 24.714], [8.136, 10.121, 22.758], [1.541, 8.426, 20.711], [5.413, 3.123, 22.938], [2.923, 1.374, 24.716], [8.142, 6.632, 22.749], [4.137, 1.383, 21.157], [0.168, 6.626, 22.949], [0.052, 1.203, 19.406], [9.802, 9.911, 14.89], [9.185, 4.914, 21.086], [2.924, 8.365, 24.704], [6.882, 6.623, 24.33], [1.432, 4.975, 17.036], [9.549, 4.878, 23.236], [1.544, 1.253, 20.849], [4.09, 8.342, 21.119], [6.877, 3.127, 24.33], [2.89, 6.603, 22.756], [8.062, 6.663, 20.649], [2.787, 10.047, 20.502], [9.549, 8.373, 23.247], [2.883, 10.126, 22.76], [2.884, 3.114, 22.75], [2.922, 4.861, 24.71], [9.549, 1.375, 23.242], [0.482, 1.376, 24.773], [0.479, 4.875, 24.768], [6.88, 10.125, 24.338], [5.352, 8.188, 19.44], [9.419, 8.149, 21.086], [0.161, 3.125, 22.952], [1.634, 10.121, 24.348], [5.733, 8.371, 24.762], [0.162, 10.122, 22.964], [8.129, 3.242, 20.6], [2.581, 6.636, 20.619], [5.728, 4.874, 24.76], [9.181, 10.081, 19.364], [8.169, 4.882, 24.701], [0.486, 5.703, 15.405], [2.696, 2.936, 20.545], [9.725, 4.713, 18.389], [6.606, 8.926, 17.764], [1.632, 6.617, 24.341], [-0.033, 8.358, 19.225], [4.601, 3.318, 19.417], [4.292, 1.375, 23.24], [7.038, 9.466, 14.924], [5.73, 1.38, 24.763], [9.288, 1.507, 21.09], [6.873, 8.35, 20.814], [4.3, 8.369, 23.238], [7.85, 5.811, 17.421], [5.408, 10.124, 22.954], [5.812, 10.236, 19.746], [1.633, 3.121, 24.339], [5.414, 6.619, 22.94], [1.212, 2.956, 18.978], [6.739, 1.737, 20.608], [-0.13, 8.457, 17.154], [0.033, 1.01, 17.289], [6.13, 1.772, 17.89], [0.831, 4.776, 18.645], [3.061, 1.371, 13.806], [2.511, 2.327, 15.182], [1.683, 9.887, 15.863], [6.126, 8.579, 16.225], [7.27, 4.014, 16.501], [0.834, 7.561, 14.859], [9.999, 1.167, 15.78], [3.591, 8.933, 18.751], [0.643, 2.259, 15.092], [6.468, 6.896, 16.246], [3.562, 0.979, 18.927], [8.483, 1.806, 16.035], [7.484, 2.716, 17.564], [8.871, 7.028, 18.807], [7.123, 4.04, 18.894], [5.215, 1.452, 19.591], [4.056, 4.878, 21.171], [4.495, 9.107, 16.216], [9.186, 5.912, 15.976], [5.337, 4.936, 19.882], [8.358, 9.486, 13.821], [2.991, 3.839, 15.055]]}, "run_times": ["melt and quench of 2 cells with the learned potential PET-MAD, 64 runs (171 atoms): 2,425 to 5,981 s each on 4 vCPUs (AMD EPYC, Intel Xeon).", "r²SCAN relaxation, 128 runs (171 atoms): 120 to 1,253 s each on 16 vCPUs (AMD EPYC, Intel Xeon).", "HSE06 single point, 4 runs (171 atoms): 640 to 1,909 s each on 16 vCPUs (AMD EPYC, Intel Xeon)."]}